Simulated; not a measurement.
{"series": "TiI*, on the clean faces of conductors", "what_changes": "the face", "about": "These values are gathered from the members' own records, and the series may have further members that aren't given here. A pair of members is compared in the methods that have both. The methods disagree on it if two put it in opposite orders, each by more than any stated margin, and it's otherwise too close to tell if one is within that margin. Signs are counted likewise. A percentage is null where the mean size is within the margin. Agreement between methods doesn't show that they're right.", "quantities": [{"quantity": "the energy of Ti(solid) + HI(g) → TiI* + 0.5 H2(g), in eV", "methods_and_checks": ["Plane-wave PAW DFT. rev-vdW-DF2 made the structures and vibrations, from starts that learned potentials proposed, and r²SCAN+rVV10, optB88-vdW and RPBE are single points on those structures. optB88-vdW is close kin to rev-vdW-DF2, so their agreement shows little, and RPBE has no dispersion, so it binds large fragments too weakly. A star marks what is adsorbed. Each fragment is alone in its cell on a clean face, where a film that grows is crowded and rough. Energies are electronic, with no zero-point energy unless they say so. Against 9 binding energies of H, O and small molecules on Ru, Rh and Ir, derived from measurements, the mean absolute error was 0.33 eV (29% of the mean size) in rev-vdW-DF2, 0.49 (43%) in r²SCAN+rVV10, 0.33 (29%) in optB88-vdW and 0.29 (25%) in RPBE. In rev-vdW-DF2, all of them were too strong. RPBE's error is mostly that of NH₃ and two alkanes, which it binds too weakly or not at all. In rev-vdW-DF2, 7 differences between them of over 0.2 eV (0.61 on average) were 25% off, and 100% had the right sign. So rev-vdW-DF2 missed our pass mark (0.2 eV and 25%, with differences under 50% off and 85% right in sign). Trends between faces are barely tested. No measured case had a halogen, a precursor or a large ligand, or was on Mo or a compound. In all 26 whole reactions that were checked against tabulated enthalpies (of metal halides, carbonyls and RuO₄), all four methods put the way from the gaseous precursor to the film too far uphill, by a mean 1.6 to 1.9 eV a molecule (47% to 57% of the mean size). Their spread doesn't show this error, and how it's shared among the steps is unknown."], "members": [{"member": "Al₃Ti(110)", "rev-vdW-DF2": -1.54, "r²SCAN+rVV10": -1.94, "optB88-vdW": -1.62, "RPBE": -1.49}, {"member": "C49-TiSi₂(021)", "rev-vdW-DF2": -2.65, "r²SCAN+rVV10": -2.88, "optB88-vdW": -2.7, "RPBE": -2.37}, {"member": "C54-TiSi₂(111)", "rev-vdW-DF2": -2.41, "r²SCAN+rVV10": -2.57, "optB88-vdW": -2.49, "RPBE": -2.18}, {"member": "C54-TiSi₂(131)", "rev-vdW-DF2": -2.49, "r²SCAN+rVV10": -2.73, "optB88-vdW": -2.56, "RPBE": -2.08}, {"member": "TiN(100)", "rev-vdW-DF2": -0.63, "r²SCAN+rVV10": -0.95, "optB88-vdW": -0.81, "RPBE": -0.13}, {"member": "TiSi(210)", "rev-vdW-DF2": -1.48, "r²SCAN+rVV10": -1.77, "optB88-vdW": -1.55, "RPBE": -1.14}, {"member": "Ti₅Si₃(0001)", "note": "It has no spin in r²SCAN+rVV10, which would make the slab a stronger magnet. Its energy includes rev-vdW-DF2's change with spin less the clean slab's, of -0.07 eV. In DFT 1 of its 4 starts didn't stay whole, and the lowest of those became Ti* + I*, so this minimum may be a high and short-lived one, whose energy is no guide to how strongly the face binds it.", "rev-vdW-DF2": -2.55, "r²SCAN+rVV10": -2.68, "optB88-vdW": -2.58, "RPBE": -2.19}, {"member": "γ-TiAl(110)", "note": "It has a moment, but r²SCAN+rVV10 would make the whole slab a magnet. So that method ran without spin, and its energy includes rev-vdW-DF2's change with spin, of -0.04 eV.", "rev-vdW-DF2": -1.72, "r²SCAN+rVV10": -1.84, "optB88-vdW": -1.8, "RPBE": -1.56}], "agreement": {"margin": 0.05, "all methods but RPBE": {"on_each_member's_sign": {"agree": 8, "disagree": 0}, "on_each_pair's_order": {"agree": 26, "disagree": 1, "too_close_to_tell": 1}}, "all methods": {"on_each_member's_sign": {"agree": 8, "disagree": 0}, "on_each_pair's_order": {"agree": 24, "disagree": 2, "too_close_to_tell": 2}}, "r²SCAN+rVV10 against rev-vdW-DF2": {"on_each_member's_sign": {"agree": 8, "disagree": 0}, "on_each_pair's_order": {"agree": 26, "disagree": 1, "too_close_to_tell": 1}, "mean_difference": -0.236, "mean_absolute_difference_as_percent_of_the_mean_size": 12.2, "mean_absolute_difference_in_changes_between_members_as_percent_of_their_mean_size": 14.4}, "optB88-vdW against rev-vdW-DF2": {"on_each_member's_sign": {"agree": 8, "disagree": 0}, "on_each_pair's_order": {"agree": 27, "disagree": 0, "too_close_to_tell": 1}, "mean_difference": -0.08, "mean_absolute_difference_as_percent_of_the_mean_size": 4.1, "mean_absolute_difference_in_changes_between_members_as_percent_of_their_mean_size": 5.4}, "RPBE against rev-vdW-DF2": {"on_each_member's_sign": {"agree": 8, "disagree": 0}, "on_each_pair's_order": {"agree": 26, "disagree": 1, "too_close_to_tell": 1}, "mean_difference": 0.291, "mean_absolute_difference_as_percent_of_the_mean_size": 15.1, "mean_absolute_difference_in_changes_between_members_as_percent_of_their_mean_size": 21.1}}}]}